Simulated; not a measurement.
{"formula": "TaMoN", "space_group": "P4/nmm", "property": "phonon-limited electrical resistivity", "method": {"name": "Harmonic phonons and their coupling to the electrons by linear response in PBEsol, with spin–orbit coupling, and then the Boltzmann equation, whose result our own script scales to the converged plasma energy", "program": "dft", "known_error": "In our tests on 16 heavy metals it gave 0.6 to 1.3 times the measured resistivities, and typically 0.85 times."}, "notes": ["The mesh of phonons stands for a supercell 12 Å wide. The electrons' smearing of 0.4 eV, with which the phonons were calculated, can hide a weak charge-density wave. For the sums over the Fermi surface, the phonons and their coupling were interpolated onto a much denser mesh.", "The resistivity that is given without an axis is the inverse of the conductivity's mean over directions, the mean free path is a mean too, and the plasma energy a root mean square.", "In our tests on 19 superconductors, which were without spin–orbit coupling, λ in PBEsol missed the value inferred from experiment by a factor of 1.4 on average.", "It's in PBEsol since the DFT code's linear response in r²SCAN doesn't take spin–orbit coupling."], "caution": "Some of these results are doubtful; see the notes after them.", "values": {"resistivity_300K_microohm_cm": 12, "resistivity_by_axis_300K_microohm_cm": {"a": 8.3, "c": 52}, "resistivity_rise_300K_percent_per_K": 0.39, "resistivity_77K_microohm_cm": 1.6, "resistivity_of_8nm_wire_along_best_of_three_axes_300K_microohm_cm": 23, "current_weighted_mean_free_path_300K_nm": 16, "drude_lifetime_300K_fs": 14, "electronic_thermal_conductivity_by_wiedemann_franz_300K_W_per_m_K": 63, "plasma_energy_eV": 5.5, "plasma_energy_by_axis_eV": {"a": 6.6, "c": 2.2}, "root_mean_square_fermi_speed_1e6_m_per_s": 0.8, "states_of_both_spins_at_fermi_level_per_eV_per_atom": 0.22, "electron_phonon_coupling_lambda": 0.38, "transport_electron_phonon_coupling": 0.54, "phonon_energy_below_which_half_of_the_transport_coupling_lies_meV": 18, "phonon_energy_below_which_half_of_the_resistivity_at_77K_lies_meV": 15}, "structure": {"origin_choice": 2, "cell": {"a": 3.077, "c": 7.813}, "sites": [["Ta", "2c", 0.25, 0.25, 0.1663], ["Mo", "2c", 0.25, 0.25, 0.597], ["N", "2c", 0.25, 0.25, 0.8768]], "relaxed_in": "r²SCAN", "starting_structure": "a measured one from the Crystallography Open Database"}, "ground_state": {"method": "r²SCAN", "program": "dft", "energy_above_hull_meV_per_atom": 19, "magnetic_order": "none"}, "notes_on_the_results": {"notes": ["The values aren't for the structure given, but for the one to which it relaxes again in PBEsol without spin–orbit coupling, where its volume is 1.6% smaller.", "The density of states is averaged over much less than 0.1 eV, and a mean over that range differs from it.", "In μΩ cm, the resistivity is 1207 times the transport coupling, λ_tr, over the square of the plasma energy in eV, times 0.91 for how fully 300 K excites the phonons, and times 0.60 for the rest: the current favours the states that scatter least, and the bands change within kT of the Fermi level. The rise with temperature and the value at 77 K are by Ziman's formula, which at 77 K lay 10 to 80% above the full Boltzmann equation in our tests.", "The wire is a square one along a, the best of three directions at right angles, whose walls scatter every electron diffusely. Wires in other directions may differ: in our two tests on cubic metals, they gave up to 7% more in NiAl, and about twice as much in ReO₃.", "The mean free path isn't scaled to the converged plasma energy, and its convergence with the mesh for the Fermi surface wasn't checked. With an eighth of the points on the mesh for the Fermi surface, the resistivity comes out 5% higher, and changes by up to 5% along single directions, and the wire's differs by 4%. That is usually mostly the coarser mesh's own error, and no error bar. The full mesh's density of states is within 3% of the converged one. The phonons' own mesh wasn't refined. At q = (0, 0, 0.5), q = (0.5, 0, 0.5) and q = (0.5, 0.5, 0.5) in the reciprocal axes of the cell that is given, where a distortion would double the primitive cell, the phonons are merely interpolated, so an instability there could be missed."]}, "run_times": {"this_property": ["PBEsol single point, 2 runs (6 atoms): 4 s (128 k-points) and 9 s (1,152 k-points) on 4 vCPUs (AMD EPYC).", "PBEsol relaxation (6 atoms, 486 k-points, 6 steps): 7 s on 4 vCPUs (AMD EPYC).", "PBEsol+SOC DFPT electron–phonon coupling with its ground state, Boltzmann resistivity and Eliashberg equations (6 atoms, 432 k-points, 16-point q-mesh, 8,192-point fine k- and q-mesh): 33 min on 60 vCPUs (Intel Xeon).", "Together these used 33 vCPU-hours."]}}